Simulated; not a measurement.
{"formula": "Nd3NiGaSe7", "space_group": "P6_3", "property": "refractive index and optical absorption", "method": {"name": "r²SCAN by independent particles, moved to HSE06's gap, without excitons, local fields, phonons or spin–orbit coupling", "program": "our DFT code", "known_error": "We have no test on magnets or with 4f electrons held in the core, and in our tests on 54 other crystals with direct gaps over 1.2 eV, it missed the refractive index measured below the gap by 3% on average."}, "notes": ["In a magnet one shift for all transitions is crude, and those within an ion's own shell, which colour many such crystals, are missing. The 4f electrons of Nd are held in the core, so every transition from or to them is missing, and the real crystal can absorb light below these onsets.", "HSE06 can open a false gap in a magnetic chalcogenide, pnictide or intermetallic compound of V, Cr, Fe, Co or Ni that is really a metal, or make a real gap far too wide: in one of our tests three times the measured one.", "The onsets share the error of HSE06's gap. In our tests on 44 magnetic insulators of 3d metals, HSE06 missed the measured gap, mostly an edge of absorption, by 0.7 eV on average, and was usually too wide.", "The remaining notes are on the crystal's structure and ground state.", "Nd is calculated as trivalent, with its 4f electrons held in the core, so their moment and levels are left out. Its PAW file is pslibrary's, regenerated with an added f projector that was set by agreement with VASP.", "r²SCAN can choose the wrong magnetic order, or give one to a crystal that really has none."], "caution": "Some of these results are doubtful; see the notes after them.", "values": {"refractive_index_at_long_wavelengths": 2.7, "electronic_permittivity": 7.31, "refractive_index_at_589_nm": 2.97, "refractive_index_at_589_nm_by_polarisation": {"across c": 2.94, "along c": 3.03}, "birefringence_at_long_wavelengths": 0.034, "birefringence_at_589_nm": 0.096, "abbe_number": null, "onset_of_direct_absorption_at_1_per_μm_eV": 2.4, "onset_above_band_gap_eV": 0.12, "onset_of_direct_absorption_at_10_per_μm_eV": 2.48, "direct_absorption_at_589_nm_per_μm": 0, "efficiency_of_an_ideal_solar_cell_0.5_μm_thick_by_direct_absorption_percent": 13.8}, "structure": {"cell": {"a": 10.238, "c": 6.559}, "sites": [["Nd", "6c", 0.1628, 0.3763, 0], ["Ni", "2a", 0, 0, 0.1744], ["Ga", "2b", "1/3", "2/3", 0.5797], ["Se", "2b", "1/3", "2/3", 0.2163], ["Se", "6c", 0.086, 0.5611, 0.7246], ["Se", "6c", 0.1018, 0.23, 0.4101]], "relaxed_in": "r²SCAN", "starting_structure": "a calculated one from the Materials Project"}, "ground_state": {"method": "r²SCAN", "program": "our DFT code", "energy_above_hull_meV_per_atom": 0, "magnetic_order_without_4f_moments": "antiferromagnetic"}, "notes_on_the_results": {"notes": ["Every transition is moved up by 0.97 eV, which makes the least direct gap 2.37 eV, as in HSE06. The band gap in HSE06 is 2.28 eV, and without phonons nothing is absorbed between the two.", "The transition across r²SCAN's least direct gap is weak: its Kane energy 2|p|²/m is 0.02 eV, as a mean over polarisations (0.03 across c and 0.00 along c). The first transition at that point whose mean Kane energy is 1 eV or more lies 1.57 eV higher.", "The polarisations' onsets lie close together: their spread, from where one reaches 1 per μm to where all do, is 0.01 eV.", "Up to 9 eV, the mean ε₂, smoothed by 0.1 eV, has peaks of 2.1 at 2.6 eV and 12 at 5.2 eV.", "The mean index rises by 0.1516 from 656 to 486 nm, for an Abbe number of 13.0, which doesn't count, since the crystal absorbs at or near those wavelengths.", "Sunlight (AM1.5G) offers 9.3 mA/cm² above the band gap of 2.28 eV, of which a film 500 nm thick on a mirror, with no reflection at its front, absorbs 7.6 by direct transitions. With only the radiative loss of a perfect absorber with that gap, a film's efficiency would be 13.8%.", "The order of its spins splits polarisations that the given structure makes alike, so the spread of the onsets is unsure, and the birefringence may owe something to that order.", "The remaining notes are on the crystal's structure and ground state.", "Without a U, the gap in r²SCAN of a compound with moments on an open d shell can be several times too narrow."]}, "run_times": {"this_property": ["Our DFT code, HSE06 single point with band energies (48 atoms, 4 k-points, bands at 3 k-points, spin-polarised): 35 min on 32 vCPUs (AMD EPYC).", "Our DFT code, r²SCAN single point with independent-particle optics (48 atoms, 48 k-points, 648 bands, k·p interpolation between the k-points, spin-polarised): 12 min on 32 vCPUs (Intel Xeon).", "Our DFT code, r²SCAN single point with independent-particle optics (48 atoms, 48 k-points, 1 k-point for the optics, 150 empty bands, spin-polarised): 26 min on 16 vCPUs (AMD EPYC).", "Together these used 32 vCPU-hours."]}}